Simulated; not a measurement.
{"formula": "SrCaMn2O6", "space_group": "Cmmm", "property": "magnetocrystalline anisotropy and orbital moments", "method": {"name": "r²SCAN with spin–orbit coupling, in the projected form, by second variation, without the spins' canting", "program": "dft", "known_error": "On insulators with first-row d³ or high-spin d⁵ ions in our tests, it missed the measured anisotropy by up to 0.35 meV per magnetic atom. On eight of those in the DFT code, second variation missed by up to 0.13 meV, which was half of that crystal's measured value, and gave the wrong sign for one with a tiny anisotropy. r²SCAN has no unique form for spins that can tilt. On 60 random magnets with small cells, in the DFT code but with older PAW data and coarser k-meshes, the spin–orbit part in its multicollinear form, which we trust less, differed from the projected form's by a median of 21%, and had the other sign for 6."}, "notes": ["Spin–orbit coupling is added to the collinear state by second variation. In r²SCAN the spin moments within atomic spheres are Mn ±2.38 μB. This calculation leaves out the U, so its moments and gap differ from the ground state's. Without spin–orbit coupling, and on a rough k-mesh, the gap is about 1.1 eV.", "The anisotropy is for 0 K, and includes the dipolar energy. We haven't tested the orbital moments against measurements.", "The remaining notes are on the crystal's structure and ground state.", "In our tests on oxides, the gap in r²SCAN with a U missed measured ones by 0.5 eV on average, and was about as often too wide as too narrow.", "r²SCAN+U can choose the wrong magnetic order, or give one to a crystal that really has none."], "caution": "Some of these results are doubtful; see the notes after them.", "structure": {"cell": {"a": 7.449, "b": 7.539, "c": 3.798}, "sites": [["Sr", "2a", 0, 0, 0], ["Ca", "2b", 0.5, 0, 0], ["Mn", "4f", 0.25, 0.25, 0.5], ["O", "4e", 0.25, 0.25, 0], ["O", "4h", 0.2869, 0, 0.5], ["O", "4j", 0, 0.2213, 0.5]], "relaxed_in": "r²SCAN+U (U = 1.7 eV on Mn)", "starting_structure": "a calculated one from the Materials Project"}, "values": {"anisotropy_constant_MJ_per_m3": 0.001, "anisotropy_energy_meV_per_magnetic_atom": 0.0003, "easy_axis": "b", "hard_axis": "a", "direction_is_clear_of_the_known_error": false, "orbital_moments_μB": {"spins along b": {"Mn": -0.016}, "spins along c": {"Mn": -0.015}}}, "ground_state": {"method": "r²SCAN+U", "program": "dft", "energy_above_hull_meV_per_atom": 50, "magnetic_order": "antiferromagnetic"}, "notes_on_the_results": {"notes": ["In the calculated order, spins are opposed in all of the Mn–Mn pairs at 3.72 Å and in all at 3.77 Å. The real crystal's pattern can be another.", "The easiest direction comes out as b. Spins along c cost 0.0003 meV per magnetic atom more, and along a, the hardest, 0.0066. The barrier between the first two is K = 0.0010 MJ/m³, to within about 0.0004 from the k-points and their smearing. K is less than semilocal functionals usually miss by in an insulator, so which direction is easier isn't settled.", "In meV per magnetic atom, the energy along c less that along b is made of +0.0009 from spin–orbit coupling in second variation and −0.0005 from the dipolar fields between the atoms (without a sample's shape). Half the change in each element's spin–orbit energy is Sr −0.0014, Ca +0.0001, Mn +0.0014, O +0.0009. That splits what two elements cause together equally between them, and would add up to the first part if second order were exact.", "Orbital moments are means over a site's atoms, projected on orthogonalised (Löwdin) atomic orbitals, in second variation, and positive where parallel to the atom's spin.", "The dipolar part is summed over the spin density of the run without spin–orbit coupling. It leaves out each atom's field on itself, taking an atom to be all the points that lie nearest to it. With touching spheres as the atoms, it would be −0.0002 meV per magnetic atom, in place of −0.0005.", "In its projected form, r²SCAN sees the spin density only along the direction that is being tested, so a tilt of the spins away from that direction has no exchange field. Symmetry lets the spins cant when they lie along some of these directions. The projected form leaves out the energy of that canting, which can exceed the whole anisotropy, and reverse its sign. Second variation in the multicollinear form, which includes canting but can also give an ion a false anisotropy, above all one of spin ½, would make the whole energy along c less that along b +0.0191 meV per magnetic atom, in place of +0.0003.", "The finest k-mesh has 512 points, with a smearing of 0.05 eV. The directions are compared by their free energies at that smearing. The PAW data and the cutoff, of 594 eV, are the defaults of the DFT code.", "The remaining notes are on the crystal's structure and ground state.", "Another structure of this formula, one from the Materials Project in space group Pmc2_1, lies 9 meV per atom below the crystal."]}, "run_times": {"this_property": ["r²SCAN single point (20 atoms, 64 k-points, spin-polarised): 24 s on 4 vCPUs (Intel Xeon).", "NumPy and SciPy, dipolar sum over the spin density: 14 s on 4 vCPUs (Intel Xeon).", "r²SCAN single point with force-theorem magnetic anisotropy, continued from the converged state, 3 runs (20 atoms, 64 k-points, spin-polarised): from 1.7 min to 5.5 min (512-point k-mesh for the non-self-consistent bands) on 4 vCPUs (Intel Xeon), summing to 12 min.", "Together these used 52 vCPU-minutes."]}}